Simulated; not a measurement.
{"formula": "Ta3Mn4Ga", "space_group": "P4/mmm", "property": "relaxed structure and formation energy", "method": {"name": "r²SCAN", "program": "dft", "known_error": "On magnetic metals in our tests, it missed measured formation enthalpies by 0.08 eV per atom and volumes by 2% on average. Its competing phases and elements may have used any of our builds. Put on one zero, their energies agreed within 0.13 meV per atom in nine of ten, but about one magnetic run in fifty ended in another state."}, "notes": ["A learned potential took the relaxation's first steps, and DFT finished it. No distortion of lower symmetry was looked for, except any that an order of spins or orbitals brings, so the crystal may be unstable against one.", "The values with spin–orbit coupling rest on a further run, with no atom moved and the spins started along c. All the others leave it out.", "The hull is built from a list of measured and predicted phases of these elements, in the same method. Most of those were relaxed by a learned potential and then loosely by DFT, which in a few left the potential's cell as it was.", "In our tests the cohesive energies of 22 transition metals missed by 0.4 eV per atom on average, and a compound carries its elements' errors in proportion.", "The states at the Fermi level are averaged over about 0.1 eV.", "A label such as Ta1 counts that element's sites, in the structure's order.", "The formation energy is relative to bcc Ta, antiferromagnetic δ-Mn (lower in r²SCAN than its usual form) and α-Ga.", "Our list of phases has no other structure of this formula, so none was compared.", "r²SCAN can give a metal moments that are too large, or that the real one lacks, and can choose the wrong order.", "r²SCAN's large moments on Mn made several metals' volumes over 5% too large in our tests."], "caution": "Some of these results are doubtful; see the notes after them.", "values": {"formation_energy_eV_per_atom": -0.111, "energy_above_hull_meV_per_atom": 64, "cohesive_energy_eV_per_atom": 5.06, "band_gap_eV": 0.0, "states_at_fermi_level_per_eV_per_atom": 0.32, "unenhanced_sommerfeld_coefficient_mJ_per_K2_per_mol_of_atoms": 0.75, "density_g_per_cm3": 11.87, "volume_Å3_per_atom": 14.55, "magnetic_order": "ferromagnetic", "kind_of_order_is_decided_in_this_method": false, "net_moment_μB_per_formula_unit": 5.77, "formation_energy_with_spin_orbit_eV_per_atom": -0.118, "band_gap_with_spin_orbit_eV": 0.0, "states_at_fermi_level_with_spin_orbit_per_eV_per_atom": 0.35, "dimensions_of_bonding": 3, "is_polar": false, "nearest_neighbours_Å": {"Ta–Mn": 2.63, "Mn–Ga": 2.64}, "neighbours": {"Ta1": "8 Mn at 2.65 Å and 6 Ta (2 at 3.03 and 4 at 3.06 Å)", "Ta2": "8 Mn (4 at 2.63 and 4 at 2.74 Å), 5 Ta (1 at 3.03 and 4 at 3.06 Å) and 1 Ga at 3.18 Å", "Mn1": "8 Ta (4 at 2.63 and 4 at 2.65 Å) and 5 Mn at 3.06 Å", "Mn2": "4 Ga at 2.64 Å, 4 Ta at 2.74 Å and 5 Mn (1 at 3.02 and 4 at 3.06 Å)", "Ga": "8 Mn at 2.64 Å, 4 Ga at 3.06 Å and 2 Ta at 3.18 Å"}, "lowest_mixture_of_other_formulas": [{"formula": "TaMn", "space_group": "Pm-3m", "share_of_atoms": 0.583, "formation_energy_eV_per_atom": -0.131, "structure_is_by_analogy": true}, {"formula": "Mn3Ga", "space_group": "I4/mmm", "share_of_atoms": 0.278, "formation_energy_eV_per_atom": -0.172, "structure_is_from": "the Materials Project"}, {"formula": "Ta3Ga2", "space_group": "P4/mbm", "share_of_atoms": 0.139, "formation_energy_eV_per_atom": -0.364, "structure_is_from": "the Materials Project"}], "energy_above_that_mixture_meV_per_atom": 64}, "structure": {"cell": {"a": 3.061, "c": 12.425}, "sites": [["Ta", "1a", 0, 0, 0], ["Ta", "2g", 0, 0, 0.2437], ["Mn", "2h", 0.5, 0.5, 0.1231], ["Mn", "2h", 0.5, 0.5, 0.3784], ["Ga", "1b", 0, 0, 0.5]], "relaxed_in": "r²SCAN", "before_relaxation": {"source": "a calculated one from the Alexandria database", "space_group": "P4/mmm", "cell": {"a": 3.075, "c": 11.824}, "sites": [["Ta", "1a", 0, 0, 0], ["Ta", "2g", 0, 0, 0.2597], ["Mn", "2h", 0.5, 0.5, 0.1285], ["Mn", "2h", 0.5, 0.5, 0.384], ["Ga", "1b", 0, 0, 0.5]]}}, "notes_on_the_results": {"notes": ["The magnetic order is undecided, since the lowest states are too close to rank with confidence."]}, "run_times": {"relaxation_and_ground_state": ["The learned potential PET-OMat, first guess at the structure, which DFT may not use (8 atoms): 23 s on 4 vCPUs (AMD EPYC).", "r²SCAN single point, 2 runs (8 atoms, spin-polarised): 33 s (98 k-points) and 39 s (256 k-points, light settings) on 4 vCPUs (AMD EPYC).", "r²SCAN relaxation, 7 runs (spin-polarised): from 14 s (8 atoms, 324 k-points, 8 steps) to 30 s (16 atoms, 180 k-points, 6 steps) on 16 vCPUs (AMD EPYC), summing to 2.1 min.", "r²SCAN single point, 32 runs (spin-polarised): from 13 s (8 atoms, 256 k-points, light settings) to 50 s (16 atoms, 128 k-points, light settings) on 4 vCPUs (AMD EPYC), summing to 16 min.", "r²SCAN single point (16 atoms, 392 k-points, spin-polarised): 21 s on 16 vCPUs (AMD EPYC).", "r²SCAN single point with band energies (8 atoms, 784 k-points, bands at 198 k-points, spin-polarised): 17 s on 16 vCPUs (AMD EPYC).", "r²SCAN single point with density of states (8 atoms, 200 k-points, 1,600-point k-mesh for the density of states, spin-polarised): 12 s on 16 vCPUs (AMD EPYC).", "r²SCAN+SOC single point with density of states (8 atoms, 200 k-points, 1,600-point k-mesh for the density of states): 27 s on 16 vCPUs (AMD EPYC).", "Together these used 2.0 vCPU-hours."]}}